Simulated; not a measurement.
{"formula": "FeHBr4", "space_group": "Cc", "property": "orbital make-up of the electronic states", "method": {"name": "r²SCAN+U+rVV10 (U = 2.5 eV on Fe), with Löwdin's projections of the states", "program": "our DFT code", "known_error": "In our tests on eleven compounds of Cr to Ni, VASP's U, which acts on other orbitals than our DFT code's, gave the d states 1 to 9 points more of the valence edge, in one made the lowest empty state another band's, and moved the d states' centre up by up to 0.4 eV and the anion's p down by up to 0.6 in the five where those were compared, while another choice of orbitals often changes a share by 10 to 60% of itself."}, "notes": ["Our DFT code projects the states on free atoms' orbitals, made orthogonal by Löwdin's method, and our own script averages over energy, so counts and shares are approximate.", "A shell's centre is the mean energy of the middle 80% of its filled states, over all its element's atoms, and its marks are the means around their 10% and 90% points. Its count includes its share of the bonds, so a formally empty shell has one too.", "Energies are from the valence-band top, and states are counted down to −12 eV, or −17 for Br 4p. A shell may have gaps between its marks, so its centre is a mean and needn't be a level. Weight in a distant band can pull a mark far out, and the centre too.", "The U lowers the filled states of the shell that it acts on and raises the empty ones, so these figures depend on its size.", "The shares of the highest filled and the lowest empty state are means over any states that are degenerate with them. Those within 0.3 eV can differ, since a flatter band nearby can outweigh that state.", "The rest of the states lies in shells that aren't named, such as most elements' outer s, or in no orbital, as between the atoms. Most metals' empty p shells aren't projected on, so their neighbours' counts and shares take in part of that weight.", "These states are calculated without spin–orbit coupling, which would split Br 4p.", "The remaining notes are on the crystal's structure and ground state.", "In our tests on five chlorides and bromides, the gap in r²SCAN with a U was up to 1.5 eV too narrow.", "r²SCAN+U+rVV10 can choose the wrong magnetic order, or give one to a crystal that really has none."], "caution": "The crystal's structure or ground state is in some doubt; see the notes after the results.", "values": {"filled_shells": {"Fe 3d": {"electrons_per_atom": 5.9, "centre_eV": -5.46, "lower_mark_eV": -6.3, "upper_mark_eV": -1.4}, "H 1s": {"electrons_per_atom": 0.6, "centre_eV": -5.4, "lower_mark_eV": -6.1, "upper_mark_eV": -5.0}, "Br 4p": {"electrons_per_atom": 5.4, "centre_eV": -1.63, "lower_mark_eV": -4.0, "upper_mark_eV": -0.3}}, "shares_within_0.3_eV_of_the_valence_band_top_percent": {"Br 4p": 94, "Fe 3d": 5, "the rest": 1}, "shares_within_0.3_eV_of_the_conduction_band_bottom_percent": {"Fe 3d": 78, "Br 4p": 20, "the rest": 2}, "shares_of_the_highest_filled_state_percent": {"Br 4p": 94, "Fe 3d": 5, "the rest": 1}, "shares_of_the_lowest_empty_state_percent": {"Fe 3d": 82, "Br 4p": 15, "H 1s": 1, "the rest": 2}}, "structure": {"cell": {"a": 8.712, "b": 12.371, "c": 7.736, "beta": 124.12}, "sites": [["Fe", "4a", 0, 0.1323, 0], ["H", "4a", 0.0795, 0.3526, 0.2479], ["Br", "4a", 0.035, 0.2518, 0.7984], ["Br", "4a", 0.2169, -0.0006, 0.1744], ["Br", "4a", 0.1981, 0.4609, 0.2761], ["Br", "4a", 0.4574, 0.2668, 0.738]], "relaxed_in": "r²SCAN+U+rVV10 (U = 2.5 eV on Fe)", "starting_structure": "a calculated one from the Alexandria database"}, "ground_state": {"method": "r²SCAN+U+rVV10", "program": "our DFT code", "energy_above_hull_meV_per_atom": 76, "magnetic_order": "antiferromagnetic"}, "notes_on_the_results": {"notes": ["The remaining notes are on the crystal's structure and ground state.", "The crystal's relaxation moved far from the starting structure.", "In its magnetic order, a distortion strains the crystal by up to 0.3% and shifts atoms by up to 0.01 Å, which is averaged out in the structure that is given."]}, "run_times": {"this_property": ["Our DFT code, r²SCAN+U+rVV10 single point with density of states (24 atoms, 3×3×3 k-mesh, 7×7×7 k-mesh for the density of states, spin-polarised): 12 min on 16 vCPUs (Intel Xeon)."]}}